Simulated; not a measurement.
{"formula": "Ba2Hg3Sn", "space_group": "Cm", "property": "orbital make-up of the electronic states", "method": {"name": "r²SCAN, with Löwdin's projections of the states", "program": "our DFT code", "known_error": "In our tests on 61 crystals, our DFT code and VASP agreed within 0.05 eV on a centre and 1 point on a share nine times in ten, but another choice of orbitals often changes a share by 10 to 60% of itself, and typically moves a centre by 0.1 eV, or by 0.3 for an early metal's d and 0.7 for a metal's p."}, "notes": ["Our DFT code projects the states on free atoms' orbitals, made orthogonal by Löwdin's method, and our own script averages over energy, so counts and shares are approximate.", "A shell's centre is the mean energy of the middle 80% of its filled states, over all its element's atoms, and its marks are the means around their 10% and 90% points. Its count includes its share of the bonds, so a formally empty shell has one too.", "Energies are from the Fermi level, and states are counted down to −17 eV. A shell may have gaps between its marks, so its centre is a mean and needn't be a level. Weight in a distant band can pull a mark far out, and the centre too.", "Densities of states are of both spins, and are converged to about 5%, except beside narrow peaks and in dips. Those at the Fermi level are averaged over about 0.1 eV, so beside a steep edge they take in its tail.", "The rest of the states lies in shells that aren't named, such as most elements' outer s, or in no orbital, as between the atoms. Most metals' empty p shells aren't projected on, so their neighbours' counts and shares take in part of that weight.", "The empty d shell of Ba is projected on for the shares, and not for the counts.", "The d shell of Ba is wide enough to take in part of the neighbours' states, so its weight at the Fermi level can be too high.", "These states are calculated without spin–orbit coupling, which would split Ba 5p, Hg 5d and Sn 5p."], "structure": {"cell": {"a": 12.161, "b": 5.145, "c": 8.323, "beta": 132.63}, "sites": [["Ba", "2a", 0, 0, 0], ["Ba", "2a", 0.0603, 0, 0.5721], ["Hg", "2a", 0.3571, 0, 0.5609], ["Hg", "2a", 0.6939, 0, 0.4142], ["Hg", "2a", 0.692, 0, 0.9795], ["Sn", "2a", 0.368, 0, 0.1724]], "relaxed_in": "r²SCAN", "starting_structure": "a calculated one from the Alexandria database"}, "values": {"filled_shells": {"Ba 5p": {"electrons_per_atom": 6.0, "centre_eV": -14.28, "lower_mark_eV": -14.5, "upper_mark_eV": -14.1}, "Hg 5d": {"electrons_per_atom": 10.0, "centre_eV": -7.6, "lower_mark_eV": -8.2, "upper_mark_eV": -7.0}, "Sn 5s": {"electrons_per_atom": 1.8, "centre_eV": -7.06, "lower_mark_eV": -8.6, "upper_mark_eV": -3.5}, "Sn 5p": {"electrons_per_atom": 4.0, "centre_eV": -1.84, "lower_mark_eV": -5.7, "upper_mark_eV": -0.6}}, "states_at_the_fermi_level_per_eV_per_atom": 0.45, "mean_states_per_eV_per_atom_in_ranges_from_the_fermi_level": {"−1.5 to 0 eV": 0.55, "−0.3 to 0 eV": 0.34, "0 to 0.3 eV": 0.48, "0 to 1.5 eV": 0.59}, "shares_at_the_fermi_level_percent": {"Ba 5d": 54, "Sn 5p": 9, "Hg 5d": 1, "the rest": 35}, "states_at_the_fermi_level_per_eV_per_atom_of_its_element": {"Ba 5d": 0.73, "Hg 5d": 0.01, "Sn 5s": 0.012, "Sn 5p": 0.24}}, "ground_state": {"method": "r²SCAN", "program": "our DFT code", "energy_above_hull_meV_per_atom": 0, "magnetic_order": "none"}, "notes_on_the_results": {"notes": ["Within 1.5 eV of the Fermi level the density of states, per eV and atom and averaged over about 0.1 eV, is highest (0.84) at +0.95 eV. Within 1.5 eV of the Fermi level it is lowest (0.27) at −0.25 eV."]}, "run_times": {"this_property": ["Our DFT code, r²SCAN single point with density of states, 2 runs (6 atoms, 8×8×8 k-mesh, 15×15×15 k-mesh for the density of states): 1.9 to 2.5 min each on 16 vCPUs (Intel Xeon).", "Of these, the runs added for the analysis of the shells (methods run: r²SCAN) used 30 vCPU-minutes.", "Of these, the runs added for the analysis of the Fermi level (methods run: r²SCAN) used 39 vCPU-minutes.", "A calculation may also rest on runs that weren't added for it."]}}